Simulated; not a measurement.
{"formula": "Zr4AuGaC2", "space_group": "P-6m2", "property": "Mössbauer parameters", "of": {"nucleus": "197Au"}, "method": {"name": "r²SCAN", "program": "dft", "known_error": "Those of linear gold(I) were 11 to 38% too small, and those of square-planar gold(III) up to 1.9 mm/s off, most of all where the measured one is near zero."}, "notes": ["Spin–orbit coupling is left out, which can move the gradients at and beside Au. In our tests it moved some heavy elements' by next to nothing, and Bi's in Bi₂Se₃ by over half.", "The line was fitted to shifts from −1.47 to +2.45 mm/s, so one outside that range may be further off."], "values": {"sites": {"Au": {"isomer_shift_mm_per_s": null, "quadrupole_splitting_mm_per_s": -2.87, "Vzz_1e21_V_per_m2": -27.1, "asymmetry": 0, "Vzz_axis": "along c"}}}, "structure": {"cell": {"a": 3.333, "c": 14.132}, "sites": [["Zr", "2g", 0, 0, 0.3399], ["Zr", "2h", "1/3", "2/3", 0.1587], ["Au", "1a", 0, 0, 0], ["Ga", "1d", "1/3", "2/3", 0.5], ["C", "2i", "2/3", "1/3", 0.2507]], "relaxed_in": "r²SCAN", "starting_structure": "a calculated one from the Open Quantum Materials Database"}, "ground_state": {"method": "r²SCAN", "program": "dft", "energy_above_hull_meV_per_atom": 59, "magnetic_order": "none"}, "notes_on_the_results": {"notes": ["The parameters are for atoms at rest. Velocities are for the γ ray of 77.3 keV. The splitting has the sign of eQVzz, for the ground level's tabulated quadrupole moment Q of +547 mb (Stone, IAEA, INDC(NDS)-0833, 2021).", "At Au the isomer shift comes out as +6.37 mm/s.", "By Löwdin's projections in the DFT code, Au's d orbitals hold 9.60 electrons, and dxy + dx²−y² − (dxz + dyz)/2 − dz² is +0.07, with z along the axis of Vzz. These counts move charge from anions to cations, so they compare only between sites with like neighbours, and to about 0.03 electron. A positive imbalance makes Vzz more positive, but uneven p orbitals, which aren't counted, often outweigh it.", "The isomer shift is against a source in Pt, from the density at the nucleus by a straight line that is fitted to the measured shifts of 12 sites. It misses those by nearly a fifth of their range, so the shift isn't given as a value."]}, "run_times": {"this_property": ["r²SCAN single point with electric field gradients (8 atoms, 3,750 k-points): 88 s on 4 vCPUs (Intel Xeon).", "r²SCAN single point with electric field gradients on a coarser k-mesh as a check (8 atoms, 1,805 k-points): 31 s on 4 vCPUs (Intel Xeon).", "r²SCAN single point (8 atoms, 900 k-points): 20 s on 4 vCPUs (AMD EPYC).", "Together these used 9.3 vCPU-minutes."]}}